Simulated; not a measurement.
{"material": "amorphous SiO₂/largely crystalline HfO₂ with an oxide layer of 75% Bi and 25% La", "family": "dipole layers between amorphous silica and largely crystalline hafnia", "design": {"dopant": "La", "codopant": "Bi", "share": 75}, "added_cations_1e14_per_cm2": {"Bi": 5.44, "La": 1.81}, "method": "Learned potentials made this structure. NEP89 quenched the two films, and PET-MAD relaxed them, and then, with every mass set to 25 u, melted the middle of the stack at 5000 K, held it at 3200 K for 4.5 ps, cooled it to 1400 K in 9 ps and then to 100 K, and relaxed it. r²SCAN at 500 eV (PAW, Γ point, dipole correction) then relaxed it for up to 12 steps, towards 0.12 eV/Å. Atoms tagged 0 stayed where the potentials put them, and those tagged 2 moved as one body. The undoped stacks' and crystalline oxides' values were calculated beforehand in the DFT code, with the same PAW files. A threshold shift is the vacuum step of a blank, which is the same stack with a layer of HfO₂, less this stack's.", "check_against_measurements": "This method missed its check: for six elements, differences between mean shifts were 0.32 V off, where 0.25 was allowed and predicting no change gives 0.44. That supports a large change's direction, and not its size. The other quantities are unchecked. No measured shift was compared for Bi.", "limits": "There is no silicon channel, gate metal or fixed charge, and the layer was put at the interface by hand. The potentials have no explicit long-range electrostatics. PET-MAD's energies favour large dipoles more than r²SCAN's do, so it probably exaggerates differences between layers. The slab's free faces can set its gap. The melt's height is fixed by an assumed volume for each oxide, which the added thickness mostly repeats.", "note": "This is one small glass. Its step scatters from glass to glass by 0.6 to 1.2 V, depending on the layer, so only the mean of many is a prediction. A state's shares are as the DFT code divides it among the atoms, and another division would give other shares.", "zero_of_the_shifts": "The blank only adds HfO₂ to HfO₂, which should shift nothing, yet its vacuum step lies 0.26 ± 0.05 V from that of the stack with no layer, for an unknown cause. So the zero of these shifts is unsure by about that much, and those from the blank were mostly more negative than the measured ones.", "threshold_shift_of_all_cells_V": {"mean": -0.705, "standard_error": 0.06, "cells": 126, "mean_from_the_stack_with_no_layer": -0.448}, "r2SCAN": {"vacuum_step_hafnia_less_silica_eV": -1.247, "slab_gap_eV": 3.227, "highest_filled_state_shares": {"O": 0.95, "Si": 0.0, "Hf": 0.04, "Bi": 0.0, "La": 0.0}, "lowest_empty_state_shares": {"O": 0.44, "Si": 0.03, "Hf": 0.03, "Bi": 0.5, "La": 0.0}, "threshold_shift_V": -0.323, "largest_force_left_eV_per_angstrom": 0.097, "dopants": {"Bi": {"effective_coordination_number": 3.62, "oxygen_bond_angstrom": 2.196, "share_of_its_oxygens_on_Si": 0.42, "share_of_its_oxygens_on_Hf": 0.63}, "La": {"effective_coordination_number": 6.78, "oxygen_bond_angstrom": 2.497, "share_of_its_oxygens_on_Si": 0.0, "share_of_its_oxygens_on_Hf": 1.0}}, "Si_O_Si_bridges": 43, "oxygens_on_one_Si": 10, "O_O_bonds": 0}, "structure_from_the_learned_potentials": {"cell_angstrom": [10.5, 10.5, 30.0], "elements": "O Si Si O O Si Si O O Si O O O O O O Si Si O O O O O Si O O O O O Si O O Si Si Si O O O O O Si O Si O O Si O Si O O O O O O Si Si Si O Si O Si O O O O O Si Si Si O O O O O O O Hf O O Hf Hf O Hf O Hf O O Hf O O O Hf O O Hf O Hf O O Hf O O O O Hf O O O Hf Hf O O O Hf O Hf O Hf O O O Hf O Hf O Hf O O O Hf O O Hf O O Hf O Hf O O O Hf O O Bi O O Bi O O La O O Bi O O Bi O Bi O La O O Bi", "tags": "01110110100100100000110011110000010110001101001101000110001101001101100012212112121121211212222111121122221221122221211121122112121112212211212211111111111111111111", "positions_angstrom": [[3.617, 1.126, 7.564], [1.402, 1.264, 10.954], [7.54, 2.641, 13.993], [7.988, 0.992, 10.365], [2.63, 7.328, 5.737], [7.075, 7.118, 12.022], [9.944, 2.621, 15.616], [6.095, 4.151, 5.974], [4.784, 9.566, 13.576], [1.507, 3.139, 6.36], [9.418, 0.23, 6.191], [2.103, 8.194, 10.239], [2.141, 4.634, 6.121], [0.182, 6.115, 6.183], [6.053, 2.832, 10.318], [10.441, 2.784, 6.027], [6.279, 2.517, 6.164], [1.749, 6.162, 6.513], [7.219, 9.412, 7.042], [8.988, 1.961, 8.114], [3.644, 2.868, 15.983], [7.455, 1.059, 14.4], [2.459, 2.173, 5.463], [8.832, 9.543, 7.143], [6.898, 8.758, 12.034], [4.501, 8.86, 11.065], [10.176, 8.157, 10.816], [1.351, 7.89, 12.828], [9.32, 8.074, 6.747], [2.61, 7.685, 8.832], [4.846, 8.746, 6.504], [6.202, 2.205, 7.763], [6.778, 5.261, 6.964], [5.513, 9.607, 12.121], [9.443, 6.507, 7.119], [0.05, 1.349, 10.083], [7.444, 2.659, 12.387], [1.699, 2.822, 7.954], [9.465, 6.393, 8.75], [7.808, 2.2, 5.712], [8.522, 0.038, 15.077], [5.733, 6.6, 11.199], [3.26, 8.761, 6.28], [9.19, 2.289, 20.755], [5.09, 1.649, 5.447], [9.194, 1.832, 6.489], [2.701, 1.532, 9.996], [1.106, 8.654, 11.416], [9.324, 9.931, 8.642], [0.246, 5.523, 10.935], [3.969, 6.852, 9.146], [2.619, 8.9, 7.758], [6.53, 4.688, 8.464], [1.377, 10.26, 11.62], [6.84, 1.75, 11.197], [3.077, 2.262, 8.591], [6.088, 8.315, 7.41], [6.265, 6.781, 6.92], [9.712, 6.633, 10.359], [1.423, 2.402, 12.106], [3.602, 1.123, 5.933], [5.78, 0.661, 11.751], [8.343, 5.433, 6.62], [1.749, 6.509, 8.12], [6.49, 3.544, 14.78], [10.125, 8.036, 16.543], [5.746, 3.326, 8.841], [9.215, 0.912, 9.32], [5.04, 7.614, 10.13], [5.972, 8.356, 9.042], [3.092, 10.142, 5.43], [4.138, 3.494, 8.691], [2.896, 1.217, 18.571], [0.237, 7.879, 22.546], [0.286, 9.63, 24.501], [2.529, 4.714, 17.833], [1.652, 9.628, 23.026], [2.042, 6.675, 15.886], [1.705, 6.001, 20.962], [6.9, 2.622, 23.045], [8.022, 7.748, 20.412], [5.489, 0.877, 22.556], [2.524, 4.462, 15.74], [9.609, 6.442, 20.469], [9.492, 4.373, 24.137], [2.451, 9.311, 15.19], [8.344, 9.626, 24.567], [9.413, 4.284, 20.728], [7.72, 8.104, 18.508], [8.012, 4.372, 22.758], [0.4, 4.036, 19.458], [6.9, 6.123, 23.044], [3.087, 9.627, 24.561], [8.346, 6.126, 24.566], [1.651, 2.628, 23.024], [7.197, 9.67, 20.909], [0.88, 7.791, 20.379], [8.036, 5.858, 16.152], [8.279, 6.534, 11.12], [6.904, 9.624, 23.04], [9.752, 8.92, 19.894], [1.77, 9.615, 20.865], [5.53, 2.622, 24.517], [5.485, 4.371, 22.558], [1.65, 6.129, 23.026], [2.766, 7.879, 22.742], [6.871, 6.116, 20.89], [8.015, 7.874, 22.753], [9.49, 7.875, 24.136], [2.447, 4.356, 19.935], [4.261, 3.2, 19.591], [5.486, 7.868, 22.558], [8.345, 2.622, 24.57], [9.492, 0.875, 24.135], [5.531, 6.12, 24.517], [4.42, 2.121, 17.657], [0.235, 4.377, 22.545], [1.658, 8.523, 16.932], [5.774, 0.734, 18.896], [5.805, 6.007, 18.047], [0.288, 2.628, 24.502], [6.251, 4.872, 16.29], [4.386, 5.57, 15.95], [4.234, 4.376, 24.139], [5.53, 9.624, 24.508], [9.224, 9.342, 17.885], [7.257, 6.671, 13.56], [2.769, 0.876, 22.74], [4.079, 5.679, 19.788], [4.234, 7.875, 24.139], [2.029, 2.575, 20.934], [0.897, 3.289, 15.395], [7.57, 1.077, 20.207], [2.765, 4.38, 22.743], [0.286, 6.126, 24.503], [3.812, 6.396, 17.898], [0.24, 0.882, 22.545], [4.235, 0.875, 24.137], [5.996, 3.498, 17.723], [6.613, 2.753, 20.821], [8.017, 0.874, 22.75], [5.913, 4.583, 19.684], [3.088, 2.627, 24.553], [3.088, 6.129, 24.558], [5.766, 9.474, 17.505], [8.787, 0.656, 18.73], [9.323, 3.184, 16.986], [2.994, 7.297, 14.011], [9.064, 3.165, 14.327], [3.795, 8.38, 17.507], [0.527, 1.044, 19.727], [8.112, 4.544, 19.159], [8.916, 9.264, 14.179], [9.129, 7.188, 14.623], [7.858, 9.943, 16.441], [0.699, 9.985, 17.884], [0.568, 4.268, 12.659], [9.823, 0.982, 15.518], [3.561, 0.487, 14.586], [2.298, 5.083, 13.736], [3.915, 0.967, 20.6], [4.786, 0.504, 16.323], [1.74, 7.348, 18.623], [9.541, 5.157, 17.702]]}, "structure_after_r2SCAN": {"cell_angstrom": [10.5, 10.5, 30.0], "elements": "O Si Si O O Si Si O O Si O O O O O O Si Si O O O O O Si O O O O O Si O O Si Si Si O O O O O Si O Si O O Si O Si O O O O O O Si Si Si O Si O Si O O O O O Si Si Si O O O O O O O Hf O O Hf Hf O Hf O Hf O O Hf O O O Hf O O Hf O Hf O O Hf O O O O Hf O O O Hf Hf O O O Hf O Hf O Hf O O O Hf O Hf O Hf O O O Hf O O Hf O O Hf O Hf O O O Hf O O Bi O O Bi O O La O O Bi O O Bi O Bi O La O O Bi", "tags": "01110110100100100000110011110000010110001101001101000110001101001101100012212112121121211212222111121122221221122221211121122112121112212211212211111111111111111111", "positions_angstrom": [[3.617, 1.126, 7.564], [1.406, 1.24, 10.946], [7.592, 2.496, 13.916], [7.972, 0.949, 10.322], [2.63, 7.328, 5.737], [7.142, 7.012, 11.977], [10.022, 2.458, 15.474], [6.095, 4.151, 5.974], [5.003, 9.442, 13.603], [1.507, 3.139, 6.36], [9.418, 0.23, 6.191], [2.126, 8.221, 10.23], [2.141, 4.634, 6.121], [0.182, 6.115, 6.183], [6.023, 2.784, 10.305], [10.441, 2.784, 6.027], [6.279, 2.517, 6.164], [1.749, 6.162, 6.513], [7.219, 9.412, 7.042], [8.988, 1.961, 8.114], [3.689, 2.692, 15.807], [7.546, 0.898, 14.253], [2.459, 2.173, 5.463], [8.832, 9.543, 7.143], [7.007, 8.658, 11.918], [4.546, 8.726, 11.138], [10.198, 8.127, 10.792], [1.375, 7.83, 12.792], [9.32, 8.074, 6.747], [2.61, 7.685, 8.832], [4.846, 8.746, 6.504], [6.202, 2.205, 7.763], [6.778, 5.261, 6.964], [5.628, 9.497, 12.107], [9.443, 6.507, 7.119], [0.047, 1.328, 10.09], [7.446, 2.59, 12.324], [1.699, 2.822, 7.954], [9.465, 6.393, 8.75], [7.808, 2.2, 5.712], [8.632, -0.12, 14.904], [5.838, 6.497, 11.096], [3.26, 8.761, 6.28], [9.24, 2.121, 20.584], [5.09, 1.649, 5.447], [9.194, 1.832, 6.489], [2.702, 1.514, 9.986], [1.115, 8.638, 11.408], [9.324, 9.931, 8.642], [0.396, 5.509, 10.833], [3.969, 6.852, 9.146], [2.619, 8.9, 7.758], [6.53, 4.688, 8.464], [1.381, 10.244, 11.631], [6.821, 1.686, 11.152], [3.077, 2.262, 8.591], [6.088, 8.315, 7.41], [6.265, 6.781, 6.92], [9.79, 6.587, 10.345], [1.435, 2.384, 12.089], [3.602, 1.123, 5.933], [5.796, 0.558, 11.697], [8.343, 5.433, 6.62], [1.749, 6.509, 8.12], [6.526, 3.357, 14.721], [10.203, 7.864, 16.378], [5.746, 3.326, 8.841], [9.218, 0.906, 9.312], [5.079, 7.554, 10.118], [5.972, 8.356, 9.042], [3.092, 10.142, 5.43], [4.138, 3.494, 8.691], [2.957, 1.066, 18.386], [0.304, 7.694, 22.372], [0.352, 9.445, 24.327], [2.582, 4.56, 17.657], [1.718, 9.443, 22.852], [2.14, 6.548, 15.735], [1.777, 5.822, 20.788], [6.967, 2.436, 22.871], [8.088, 7.573, 20.242], [5.556, 0.691, 22.382], [2.61, 4.314, 15.579], [9.674, 6.256, 20.314], [9.559, 4.187, 23.963], [2.574, 9.195, 15.074], [8.411, 9.441, 24.392], [9.448, 4.115, 20.581], [7.758, 7.956, 18.35], [8.078, 4.186, 22.584], [0.454, 3.875, 19.313], [6.967, 5.937, 22.87], [3.154, 9.441, 24.386], [8.413, 5.94, 24.392], [1.718, 2.442, 22.849], [7.263, 9.486, 20.744], [0.954, 7.607, 20.209], [8.135, 5.683, 16.015], [8.419, 6.392, 11.204], [6.97, 9.438, 22.866], [9.821, 8.717, 19.722], [1.84, 9.432, 20.695], [5.597, 2.436, 24.343], [5.551, 4.186, 22.384], [1.717, 5.943, 22.852], [2.833, 7.693, 22.568], [6.951, 5.919, 20.716], [8.081, 7.688, 22.579], [9.557, 7.689, 23.962], [2.502, 4.18, 19.766], [4.314, 3.028, 19.423], [5.553, 7.682, 22.384], [8.412, 2.436, 24.396], [9.559, 0.69, 23.961], [5.598, 5.935, 24.343], [4.488, 1.974, 17.497], [0.301, 4.192, 22.371], [1.738, 8.384, 16.777], [5.832, 0.549, 18.722], [5.871, 5.87, 17.894], [0.354, 2.442, 24.328], [6.327, 4.752, 16.163], [4.458, 5.425, 15.786], [4.3, 4.19, 23.964], [5.596, 9.439, 24.333], [9.293, 9.155, 17.725], [7.231, 6.607, 13.537], [2.835, 0.691, 22.566], [4.135, 5.504, 19.624], [4.3, 7.689, 23.964], [2.092, 2.397, 20.766], [0.944, 3.198, 15.26], [7.621, 0.899, 20.042], [2.831, 4.195, 22.568], [0.353, 5.94, 24.329], [3.874, 6.247, 17.746], [0.306, 0.696, 22.37], [4.301, 0.689, 23.963], [6.055, 3.358, 17.582], [6.666, 2.586, 20.632], [8.084, 0.689, 22.576], [5.971, 4.413, 19.524], [3.154, 2.442, 24.379], [3.154, 5.944, 24.384], [5.852, 9.311, 17.297], [8.831, 0.452, 18.585], [9.407, 2.947, 16.876], [3.07, 7.183, 13.872], [9.109, 3.032, 14.229], [3.877, 8.236, 17.372], [0.578, 0.867, 19.58], [8.19, 4.379, 18.974], [9.025, 9.106, 14.011], [9.201, 7.032, 14.488], [7.965, 9.786, 16.267], [0.755, 9.82, 17.726], [0.584, 4.25, 12.574], [9.938, 0.823, 15.32], [3.671, 0.376, 14.44], [2.354, 4.982, 13.583], [3.97, 0.798, 20.423], [4.89, 0.384, 16.167], [1.827, 7.187, 18.452], [9.658, 4.929, 17.548]]}, "run_times": ["melt and quench of 2 cells with the learned potential PET-MAD, 64 runs (164 atoms): 2,636 to 8,797 s each on 4 vCPUs (AMD EPYC, Intel Xeon).", "r²SCAN relaxation, 127 runs (164 atoms): 116 to 1,249 s each on 16 vCPUs (AMD EPYC, Intel Xeon).", "HSE06 single point, 4 runs (164 atoms): 659 to 1,110 s each on 16 vCPUs (Intel Xeon)."]}